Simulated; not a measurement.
{"formula": "Sr4Y2Cu4Fe2O15", "space_group": "Fmmm", "property": "relaxed structure and formation energy", "method": {"name": "r²SCAN+U (U = 2.5 eV on Fe)", "program": "dft", "known_error": "On oxides and halides with a U in our tests, it missed measured formation enthalpies by 0.03 eV per atom and volumes by 1% on average. Its competing phases and elements may have used any of our builds. Put on one zero, their energies agreed within 0.13 meV per atom in nine of ten, but about one magnetic run in fifty ended in another state."}, "notes": ["A learned potential took the relaxation's first steps, and DFT finished it. No distortion of lower symmetry was looked for, except any that an order of spins or orbitals brings, so the crystal may be unstable against one.", "The hull is built from a list of measured and predicted phases of these elements, in the same method. Most of those were relaxed by a learned potential and then loosely by DFT, which in a few left the potential's cell as it was.", "The energies of the metals with a U, and of O₂, F₂ and Cl₂, each have a shift that is fitted to measured formation enthalpies.", "A label such as O1 counts that element's sites, in the structure's order.", "r²SCAN binds monovalent Cu in oxides too weakly against divalent Cu and the metal, by about 0.1 eV for each Cu atom in our test against measurement. So it makes Cu₂O unstable against CuO and Cu, though the real one is stable.", "r²SCAN+U can choose the wrong magnetic order, or give one to a crystal that really has none."], "caution": "Some of these results are doubtful; see the notes after them.", "structure": {"cell": {"a": 7.649, "b": 7.688, "c": 22.332}, "sites": [["Sr", "16m", 0, 0.2416, 0.0916], ["Y", "8c", 0, 0.25, 0.25], ["Cu", "16n", 0.2475, 0, 0.3239], ["Fe", "8g", 0.2423, 0, 0], ["O", "4a", 0, 0, 0], ["O", "8e", 0.25, 0.25, 0], ["O", "8i", 0, 0, 0.1801], ["O", "8i", 0, 0, 0.3089], ["O", "16j", 0.25, 0.25, 0.1855], ["O", "16n", 0.2161, 0, 0.4192]], "relaxed_in": "r²SCAN+U (U = 2.5 eV on Fe)", "before_relaxation": {"source": "a calculated one from the Materials Project", "space_group": "Fmmm", "cell": {"a": 7.698, "b": 7.788, "c": 22.66}, "sites": [["Sr", "16m", 0, 0.2436, 0.0898], ["Y", "8c", 0, 0.25, 0.25], ["Cu", "16n", 0.2471, 0, 0.325], ["Fe", "8g", 0.2431, 0, 0], ["O", "4a", 0, 0, 0], ["O", "8e", 0.25, 0.25, 0], ["O", "8i", 0, 0, 0.1803], ["O", "8i", 0, 0, 0.307], ["O", "16j", 0.25, 0.25, 0.1859], ["O", "16n", 0.2072, 0, 0.4183]]}}, "values": {"formation_energy_eV_per_atom": -2.263, "energy_above_hull_meV_per_atom": 43, "band_gap_eV": 0.0, "states_at_fermi_level_per_eV_per_atom": 0.08, "unenhanced_sommerfeld_coefficient_mJ_per_K2_per_mol_of_atoms": 0.2, "density_g_per_cm3": 5.74, "volume_Å3_per_atom": 12.16, "magnetic_order": "antiferromagnetic", "kind_of_order_is_decided_in_this_method": true, "net_moment_μB_per_formula_unit": 0.0, "dimensions_of_bonding": 3, "is_polar": false, "nearest_neighbours_Å": {"Fe–O": 1.83, "Cu–O": 1.92, "Y–O": 2.33, "Sr–O": 2.6}, "neighbours": {"Sr": "11 O at 2.60 to 2.98 Å", "Y": "8 O (2 at 2.33, 4 at 2.39 and 2 at 2.48 Å) [YO₈ cube]", "Cu": "5 O (1 at 1.92, 3 at 1.93 and 1 at 2.14 Å) [CuO₅ square pyramid]", "Fe": "5 O (2 at 1.83, 1 at 1.85 and 2 at 1.92 Å) [FeO₅ square pyramid]", "O1 and O2": "2 Fe at 1.85 to 1.92 Å (180° apart) and 4 Sr at 2.76 to 2.80 Å", "O3, O4 and O5": "2 Cu at 1.92 to 1.93 Å (160 to 175° apart), 2 Y at 2.33 to 2.48 Å and 2 Sr at 2.71 to 2.98 Å", "O6": "1 Fe at 1.83 Å, 1 Cu at 2.14 Å (Fe–O–Cu 164°) and 4 Sr (2 at 2.60 and 2 at 2.87 Å)"}, "shortest_distances_of_other_pairs_Å": {"Y–Cu": 3.16, "Sr–Cu": 3.28, "Cu–Cu": 3.3, "Sr–Fe": 3.33, "Sr–Y": 3.54, "Fe–Fe": 3.71, "Sr–Sr": 3.72, "Y–Y": 3.82, "Cu–Fe": 3.93}, "lowest_mixture_of_other_formulas": [{"formula": "YCu2O4", "space_group": "C2/c", "share_of_atoms": 0.415, "formation_energy_eV_per_atom": -1.995, "structure_is_from": "the Materials Project"}, {"formula": "Sr3Fe2O6", "space_group": "I4/mmm", "share_of_atoms": 0.407, "formation_energy_eV_per_atom": -2.55, "structure_is_from": "the Materials Project"}, {"formula": "Sr2CuO3", "space_group": "Immm", "share_of_atoms": 0.089, "formation_energy_eV_per_atom": -2.391, "structure_is_from": "the Materials Project"}, {"formula": "SrCu2O4", "space_group": "I4_1/a", "share_of_atoms": 0.052, "formation_energy_eV_per_atom": -1.552, "structure_is_by_analogy": true}, {"formula": "Y2O3", "space_group": "Ia-3", "share_of_atoms": 0.037, "formation_energy_eV_per_atom": -3.96, "structure_is_from": "the Materials Project"}], "energy_above_that_mixture_meV_per_atom": 43}, "notes_on_the_results": {"notes": ["The states at the Fermi level are averaged over about 0.1 eV. Its bands overlap so little that this average may be what gives it most of them, so they and the Sommerfeld coefficient are only rough.", "Through its 11 O, Sr shares faces with 5 Sr, 1 Y, 4 Cu and 2 Fe, edges with 2 Fe, and corners with 7 Sr and 4 Y. Through its 8 O, Y shares faces with 2 Sr, edges with 4 Y and 8 Cu, and corners with 8 Sr. Through its 5 O, Cu shares faces with 4 Sr, edges with 4 Y, and corners with 4 Cu (Cu–O–Cu 160 to 175°) and 1 Fe. Through its 5 O, Fe shares faces with 4 Sr, edges with 4 Sr, and corners with 2 Cu and 3 Fe (Fe–O–Fe 180°).", "The formation energy is relative to fcc Sr (ferromagnetic in r²SCAN, unlike the real metal; the moments lower that metal by about 8 meV per Sr atom), hcp Y (ferromagnetic in r²SCAN, unlike the real metal; the moments lower that metal by about 40 meV per Y atom), fcc Cu, Fe's fitted energy and O₂'s fitted energy.", "No other structure of this formula was found to lie lower.", "Occupations of the d shells' natural orbitals, out of 1 for each spin, with U = 2.5 eV on Fe: Fe, majority 1.00, 0.99 × 2, 0.97, 0.76 and minority 0.36, 0.31, 0.22, 0.17, 0.14.", "The electrons with a U may settle in several states, and this is the lowest that a search found in this cell.", "It has no gap, as the valence and conduction bands overlap, by at least 0.08 eV.", "The crystal comes out as a metal with its U, which suits insulators: a U favours moments, and an order of charges or orbitals that would open a gap can be missed."]}, "run_times": {"relaxation_and_ground_state": ["The learned potential PET-OMat, first guess at the structure, which DFT may not use (27 atoms): 14 s on 4 vCPUs (AMD EPYC).", "r²SCAN+U single point, 6 runs (27 atoms): from 27 s (72 k-points, light settings) to 41 s (25 k-points, spin-polarised) on 4 vCPUs (AMD EPYC), summing to 3.4 min.", "r²SCAN+U single point, 24 runs (spin-polarised): from 14 s (27 atoms, 72 k-points, light settings) to 2.6 min (54 atoms, 160 k-points) on 16 vCPUs (AMD EPYC), summing to 15 min.", "r²SCAN+U search for the lowest filling of the orbitals, 2 runs (27 atoms, 9 k-points, spin-polarised, light settings): 32 to 98 s each on 4 vCPUs (AMD EPYC).", "r²SCAN+U relaxation, 4 runs (spin-polarised, 6 steps): from 55 s (27 atoms, 135 k-points) to 2.0 min (54 atoms, 75 k-points) on 16 vCPUs (AMD EPYC), summing to 5.5 min.", "r²SCAN+U single point, 6 runs (27 atoms, 72 k-points, spin-polarised, light settings): 56 s to 4.5 min each on 16 vCPUs (AMD EPYC), summing to 15 min.", "r²SCAN+U single point with band energies, 2 runs (27 atoms, 320 k-points, spin-polarised): 71 s (bands at 14 k-points) and 1.8 min (bands at 110 k-points) on 16 vCPUs (AMD EPYC).", "Together these used 11 vCPU-hours."]}}